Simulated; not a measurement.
{"formula": "Pb2(BO3)Br", "space_group": "P321", "property": "point defect", "of": {"defect": "Br vacancy"}, "method": {"name": "DD-RSH-CAM supercell at one k-point, with the atoms held where r²SCAN left them after a search in PBEsol, and corrected for its size", "program": "VASP 6.6.1, with our DFT code for the band gap and the permittivities, and pydefect 0.10.1 for the correction", "known_error": "Seven anion vacancies' levels were 0.2 eV from measured ones on average."}, "notes": ["Charges from +1 to −1 were calculated, in a supercell of 56 atoms whose images lie 10.0 Å apart. There, at one mean-value k-point, away from Γ, VASP relaxed five defect structures with PBEsol, and then, with r²SCAN, the best at each charge that the defect held. A relaxation stops, often at its first step in the second functional, once it is predicted to gain under 4 meV more in the first or 8 meV in the second, and that gain is counted. One that runs out of steps may have up to 50 meV left. The size correction (after Kumagai and Oba) uses a static permittivity of 10.9 to 14.5 by axis.", "In our tests on nine oxides of Zn, Cd or main-group metals, DD-RSH-CAM's gap was always wider than the measured one, by 0.7 eV on average. So this gap may be too wide, and levels may lie nearer one edge or both than is given.", "The remaining notes are on the crystal's structure and ground state.", "The gap in r²SCAN is typically 20 to 30% too narrow, by our tests.", "With spin–orbit coupling a gap in r²SCAN is usually too narrow, so it needn't be nearer the real one than the gap without."], "structure": {"cell": {"a": 4.99, "c": 6.79}, "sites": [["Pb", "2d", "1/3", "2/3", 0.21], ["B", "1a", 0, 0, 0], ["O", "3e", 0.7238, 0, 0], ["Br", "1b", 0, 0, 0.5]], "relaxed_in": "r²SCAN", "starting_structure": "a calculated one from the Open Quantum Materials Database"}, "values": {"host_band_gap_eV": 5.26, "stable_charges": [1, 0, -1], "transition_levels": [{"charges": "+1/0", "above_valence_band_eV": 4.21, "below_conduction_band_eV": 1.05}, {"charges": "0/-1", "above_valence_band_eV": 4.56, "below_conduction_band_eV": 0.69}]}, "ground_state": {"method": "r²SCAN", "program": "our DFT code", "energy_above_hull_meV_per_atom": 0, "magnetic_order": "none"}, "notes_on_the_results": {"notes": ["VASP then ran DD-RSH-CAM on three of the defect's structures and on the perfect cell, with the atoms held. Those are the states that were stable in r²SCAN or might become so, and the hybrid hasn't tested any other charge. The valence-band top is the perfect cell's highest level, moved by r²SCAN's step from its k-point to the true top, and the gap of 5.3 eV is DD-RSH-CAM's by our DFT code. These values leave out spin–orbit coupling, which narrows the ground state's gap by 0.37 eV. DD-RSH-CAM's share of exact exchange falls from 100% at short range to 25% at long range, which is the inverse of the crystal's electronic permittivity, and is half way between at 0.4 Å.", "As the Fermi level rises through the gap, the defect's charge goes from +1 to 0, then −1. (+1/0) lies 4.21 eV above the valence-band top and 1.05 eV below the conduction-band bottom. (0/−1) lies 4.56 eV above the valence-band top and 0.69 eV below the conduction-band bottom.", "Counting from the valence-band top, the study from r²SCAN's energies, in HSE06's gap of 4.3 eV, has (+1/0) at 3.41 eV; (0/−1) at 3.72 eV. That puts (+1/0) 0.87 eV and (0/−1) 0.57 eV below HSE06's conduction-band bottom.", "At a charge of +1, its 2 nearest B (at first 3.39 Å away) move by under 0.05 Å on average, its 6 nearest Pb (at first 3.49 Å away) move about 0.05 Å outwards, and its 6 nearest O (at first 3.66 Å away) move by under 0.05 Å on average. At a charge of 0, with one unpaired electron and 59% of the atoms' spin on six Pb, its 2 nearest B (at first 3.39 Å away) move by under 0.05 Å on average, its 6 nearest Pb (at first 3.49 Å away) move by under 0.05 Å on average, and its 6 nearest O (at first 3.66 Å away) move by under 0.05 Å on average. At a charge of −1, its 2 nearest B (at first 3.39 Å away) move about 0.05 Å inwards, its 6 nearest Pb (at first 3.49 Å away) move about 0.05 Å inwards, and its 6 nearest O (at first 3.66 Å away) move about 0.05 Å inwards."]}, "run_times": {"this_property": ["Our DFT code, r²SCAN DFPT permittivity and Born charges with their ground state (7 atoms, 100 k-points, further k-points of its own for the field's response): 19 s on 4 vCPUs (AMD EPYC).", "Our DFT code, RPA@r²SCAN dielectric matrix at one q-point with its ground state (7 atoms, 9 k-points, 1,314 empty bands, 150 eV screening cutoff): 35 s on 16 vCPUs (Intel Xeon).", "Our DFT code, DD-RSH-CAM single point (7 atoms, 36 k-points): 10 s on 16 vCPUs (AMD EPYC).", "Our DFT code, DD-RSH-CAM's screened stand-in single point with band energies (7 atoms, 36 k-points, bands at 1 k-point): 19 s on 16 vCPUs (AMD EPYC).", "Our DFT code, r²SCAN single point, 2 runs (7 atoms): 6 s (100 k-points) and 17 s (288 k-points) on 4 vCPUs.", "Our DFT code, HSE06 single point with band energies (7 atoms, 36 k-points, bands at 1 k-point): 14 s on 16 vCPUs (AMD EPYC).", "Our DFT code, r²SCAN single point with band energies (7 atoms, 144 k-points, bands at 4 k-points): 11 s on 4 vCPUs (Intel Xeon).", "Our DFT code, r²SCAN DFPT Γ-point phonons, permittivity and Born charges with their ground state (7 atoms, 100 k-points, further k-points of its own for the field's response): 33 s on 16 vCPUs (Intel Xeon).", "pydefect, finite-size charge corrections, 7 runs: 2 to 4 s each on 4 vCPUs (AMD EPYC), summing to 20 s.", "Its runs, timed or not, include those on the perfect crystal, and the semilocal search for the defect's structures."]}}